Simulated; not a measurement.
{"formula": "Ca4Ta2O9", "space_group": "P2_1/c", "property": "point defect", "of": {"defect": "Cl on O's site", "site": ["O", "4e", 0.172, 0.1702, 0.5533]}, "method": {"name": "HSE06 supercell at one k-point, with the atoms held where r²SCAN left them after a search in PBEsol, and corrected for its size", "program": "VASP 6.6.1, with our DFT code for the band gap and the permittivities, and pydefect 0.10.1 for the correction"}, "notes": ["Only the nearest neighbours are listed, so longer bonds may be left out.", "In such a compound of Ta, HSE06's gap may be too wide as well as too narrow, and the levels' depths err with it.", "The remaining notes are on the crystal's structure and ground state.", "In a wide-gap oxide of Ti, V, Nb, Ta, Mo or W, the gap in r²SCAN is typically 0 to 15% below the measured edge of absorption, by our tests."], "caution": "Some of these results are doubtful; see the notes after them.", "values": {"host_band_gap_eV": 5.58, "stable_charges": [1, 0], "further_charges_may_be_stable": true, "transition_levels": [{"charges": "+1/0", "above_valence_band_eV": null, "below_conduction_band_eV": null}]}, "structure": {"cell": {"a": 9.807, "b": 5.519, "c": 17.046, "beta": 124.04}, "sites": [["Ca", "2a", 0, 0, 0], ["Ca", "2d", 0.5, 0, 0.5], ["Ca", "4e", 0.0463, 0.0196, 0.395], ["Ca", "4e", 0.2855, 0.5033, 0.7709], ["Ca", "4e", 0.3773, 0.0183, 0.0715], ["Ta", "4e", 0.174, 0.5079, 0.3358], ["Ta", "4e", 0.3322, 0.5105, 0.1641], ["O", "4e", 0.0458, 0.699, 0.7498], ["O", "4e", 0.1226, 0.6154, 0.4238], ["O", "4e", 0.172, 0.1702, 0.5533], ["O", "4e", 0.1979, 0.7039, 0.6293], ["O", "4e", 0.2236, 0.0923, 0.735], ["O", "4e", 0.2638, 0.2103, 0.4038], ["O", "4e", 0.378, 0.6783, 0.3987], ["O", "4e", 0.4434, 0.6183, 0.1069], ["O", "4e", 0.48, 0.2089, 0.2176]], "relaxed_in": "r²SCAN", "starting_structure": "a calculated one from the Materials Project"}, "ground_state": {"method": "r²SCAN", "program": "our DFT code", "energy_above_hull_meV_per_atom": 0, "magnetic_order": "none"}, "notes_on_the_results": {"notes": ["Charges from +1 to −1 were calculated, in a supercell of 120 atoms whose images lie 11.0 Å apart. There, at one mean-value k-point, away from Γ, VASP relaxed twelve defect structures with PBEsol, and then, with r²SCAN, the best at each charge that the defect held. A relaxation stops, often at its first step in the second functional, once it is predicted to gain under 4 meV more in the first or 8 meV in the second, and that gain is counted. One that runs out of steps may have up to 50 meV left. The size correction (after Kumagai and Oba) uses a static permittivity of 19 to 36 by axis. Of three sites it is on the one that is lowest at a charge of +1, by 0.28 and 0.32 eV in PBEsol. Its other charges were started only there, and on another site its levels may differ. Of the nine sites that O has, only three were calculated.", "VASP then ran HSE06 on two of the defect's structures and on the perfect cell, with the atoms held. Those are the states that were stable in r²SCAN or might become so, and the hybrid hasn't tested any other charge. The valence-band top is the perfect cell's highest level, moved by r²SCAN's step from its k-point to the true top, and the gap of 5.6 eV is HSE06's by our DFT code. These values leave out spin–orbit coupling, which narrows the ground state's gap by 0.05 eV.", "As the Fermi level rises through the gap, the defect's charge goes from +1 to 0. (+1/0) isn't settled: at a charge of 0, the study in r²SCAN, with self-interaction taken out, traps its electron, and the hybrid binds it less than that study does, and by under 0.6 eV if at all, on a structure from that study. It isn't known whether the defect can turn negative.", "Counting from the valence-band top, the study from r²SCAN's energies, in the same gap, has (+1/0) at 4.81 eV. That study's energy at a charge of 0 isn't plain r²SCAN's, whose self-interaction tends to spread a carrier. The trapped electron's energy is taken from its orbital, as calculated in the same structure without that carrier.", "At a charge of +1, it has 1 Ta at 2.49 Å, 4 Ca at 2.52 to 2.85 Å and 4 O at 2.91 to 3.04 Å, where O had 1 Ta at 1.93 Å, 4 Ca at 2.30 to 2.93 Å and 4 O at 2.78 to 2.88 Å, and lies 0.3 Å off the site.", "With self-interaction taken out, the study in r²SCAN traps an electron 0.77 eV from the conduction-band bottom, at a charge of 0. Methods can differ by half an eV or more on such a carrier, even on one structure.", "At a charge of −1 the extra electrons spread widely from each of the search's usual starting structures that settled in PBEsol, whose conduction band lies too low. So four distorted starting structures were relaxed again at a k-point where that band lies 0.12 eV higher. None gave a settled structure with those electrons localised in the gap. A DX centre isn't ruled out.", "These further numbers aren't settled. A state at a charge of 0 isn't counted, since a carrier is bound less than in r²SCAN with its self-interaction taken out. If it is counted, then by HSE06's own states, at +1 and 0, (+1/0) lies 0.39 eV below the conduction-band bottom.", "No starting structure put a second electron into the first one's distortion, so a state with two may lie lower than any here, which would deepen its level or add one."], "on_the_method": {"known_error": "Twenty donors' levels were 0.13 eV from measured ones on average, but the eight deeper than 0.1 eV were 0.3 off and the worst 1.2."}}, "run_times": {"this_property": ["Our DFT code, r²SCAN single point (60 atoms, 16 k-points): 13 s on 16 vCPUs (AMD EPYC).", "Our DFT code, HSE06 single point with band energies (60 atoms, 8 k-points, bands at 3 k-points): 5.3 min on 32 vCPUs (AMD EPYC).", "Our DFT code, r²SCAN single point with band energies (60 atoms, 30 k-points, bands at 4 k-points): 22 s on 16 vCPUs (AMD EPYC).", "Our DFT code, r²SCAN DFPT Γ-point phonons, permittivity and Born charges with their ground state (60 atoms, 16 k-points, further k-points of its own for the field's response): 6.3 min on 16 vCPUs (AMD EPYC).", "pydefect, finite-size charge corrections, 15 runs: 2 to 3 s each on 4 vCPUs (AMD EPYC), summing to 39 s.", "Its runs, timed or not, include those on the perfect crystal, and the semilocal search for the defect's structures."]}}